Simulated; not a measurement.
{"formula": "Sc6As5S", "space_group": "C2/m", "property": "electron–phonon coupling and superconductivity", "method": {"name": "Harmonic phonons and their coupling to the electrons by linear response in r²SCAN, without spin–orbit coupling, and then the isotropic Eliashberg equations, with an assumed μ* of 0.13, the conventional value (arXiv:cond-mat/9604124), which we take at the phonons' root mean square energy", "program": "dft", "known_error": "In our tests on 39 superconductors it gave 0.3 to 5.5 times the measured transition temperature, and typically 1.3 times, on 20 its λ was typically 1.5 times the value inferred from experiment, and a few metals that hardly superconduct, or don't, got transitions of up to 12 K."}, "notes": ["The mesh of phonons stands for a supercell 12 Å wide. The electrons' smearing of 0.4 eV, with which the phonons were calculated, can hide a weak charge-density wave. For the sums over the Fermi surface, the phonons and their coupling were interpolated onto a much denser mesh.", "A transition temperature of zero means that none was found down to 0.1 K."], "caution": "Some of these results are doubtful; see the notes after them.", "structure": {"cell": {"a": 6.658, "b": 11.524, "c": 6.654, "beta": 109.48}, "sites": [["Sc", "4i", 0.2503, 0, 0.751], ["Sc", "8j", 0.2498, 0.3334, 0.7498], ["As", "2a", 0, 0, 0], ["As", "4g", 0, 0.3333, 0], ["As", "4h", 0, 0.1667, 0.5], ["S", "2d", 0, 0.5, 0.5]], "relaxed_in": "r²SCAN", "starting_structure": "a calculated one from the Alexandria database"}, "values": {"electron_phonon_coupling_lambda": 0.14, "lambda_by_the_element_that_moves": {"Sc": 0.08, "As": 0.05, "S": 0.02}, "three_lowest_branches_share_of_lambda_percent": 5, "most_strongly_coupled_share_of_the_zone_that_gives_half_of_lambda_percent": 42, "superconducting_temperature_K": 0.0, "superconducting_temperature_at_other_mu_star_K": {"0.10": 0, "0.16": 0}, "superconducting_temperature_anisotropic_K": 0.0, "sommerfeld_coefficient_with_phonon_enhancement_mJ_per_K2_per_mol_of_formula_units": 5.9, "states_of_both_spins_at_fermi_level_per_eV_per_atom": 0.18, "plasma_energy_eV": 3.4, "root_mean_square_fermi_speed_1e6_m_per_s": 0.7, "coupling_weighted_logarithmic_mean_phonon_energy_meV": 25, "coupling_weighted_root_mean_square_phonon_energy_meV": 27, "lambda_times_mean_square_phonon_energy_meV2": 100, "phonon_energy_below_which_half_of_lambda_lies_meV": 29, "highest_phonon_energy_meV": 36}, "ground_state": {"method": "r²SCAN", "program": "dft", "energy_above_hull_meV_per_atom": 0, "magnetic_order": "none"}, "notes_on_the_results": {"notes": ["With an eighth of the points on the mesh for the Fermi surface, λ comes out within 1%. The full mesh's density of states is within 3% of the converged one. The phonons' own mesh wasn't refined. At q = (0, 1, 0), q = (0, 1, 0.5), q = (0.5, 0.5, 0) and q = (0.5, 0.5, −0.5) in the reciprocal axes of the cell that is given, where a distortion would double the primitive cell, the phonons are merely interpolated, so an instability there could be missed."]}, "run_times": {"this_property": ["r²SCAN single point, 2 runs (12 atoms): 10 s (36 k-points) and 23 s (448 k-points) on 4 vCPUs.", "r²SCAN relaxation (12 atoms, 180 k-points, 2 steps): 23 s on 4 vCPUs (Intel Xeon 6975P-C).", "r²SCAN DFPT electron–phonon coupling with its ground state, Boltzmann resistivity and Eliashberg equations (12 atoms, 162 k-points, 6-point q-mesh, 3,072-point fine k- and q-mesh): 43 min on 60 vCPUs (Intel Xeon).", "Together these used 43 vCPU-hours."]}}